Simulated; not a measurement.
{"title": "A matched pair for the selective deposition of HfO₂: Hf(MeCp)₂Me₂, with no inhibitor, on Co(0001) and on SiO₂", "precursor": "Hf(MeCp)₂Me₂ [dimethylbis(methylcyclopentadienyl)hafnium]", "series": ["Selective deposition: Hf(MeCp)₂Me₂ [dimethylbis(methylcyclopentadienyl)hafnium], with no inhibitor, on two surfaces. The first is each member in turn, and the second is amorphous SiO₂ with 4.1 OH per nm²", "Selective deposition: each precursor, with no inhibitor, on two surfaces. The first is bare Co(0001), and the second is amorphous SiO₂ with 4.1 OH per nm²"], "method": "Plane-wave PAW DFT, on periodic slabs. Learned potentials quenched any glass and proposed the poses and paths, and r²SCAN+rVV10 refined the lowest, so it gives the structures, bond lengths and charges. The other functionals' energies are single points on those structures, with hybrids only where the slab has a gap. A lower pose or path may exist, and only a few sorts of first reaction were searched.", "known_errors": "Such calculations failed our test of whether they predict a measured selectivity. A kinetic rule, which we fixed beforehand, turned their energies into a call of growth on one surface, on the other, or with no selectivity. It was right for 22 of 50 published cases (44%), where always saying “no selectivity” is right for 25. Of the 25 selective cases it got 6 and had 3 backwards, and it called 9 of the other 25 selective. Where all the functionals agreed it was right for 19 of 38. On 24 further cases it got 11, as does that same guess. This tests the slabs, the energies and that rule together, and says nothing of any one energy's accuracy. The simpler comparisons of rates that are given here weren't tested themselves, and neither they nor the methods' agreement should be read as a forecast of whether or where a film grows. Each surface is one small, ideal patch, which is taken to stay as it is. A rate is that of the most reactive site that was found, however scarce, so a face with few such sites can seem as reactive as one with many. Steps, grain boundaries, dirt, later reactions, the precursor's decomposition in the gas and the growth of nuclei are left out, so a ratio of first steps' rates isn't a film's selectivity. This method's transition states missed our check against measurements: r²SCAN+rVV10 put 18 of 19, mostly of small molecules on silicon and metals, lower against the gas than experiments do, and was off by 0.38 eV on average (76% of their mean size, or 3.7 decades in a rate at 250 °C), and rev-vdW-DF2 by 0.30 eV (59%). A second check judged r²SCAN+rVV10's mean errors by pass marks that we fixed beforehand. Its measurements are mostly of small molecules, and its desorptions mostly of weakly bound ones, near 200 K. The 55 free-energy barriers to desorption from metals were 22% off, mostly too high, which passes, but is no better than guessing one value for all (rev-vdW-DF2 was 30% off, mostly too low, and misses). Without Au and Ag r²SCAN+rVV10's error is 32%, which would miss. The 31 on bare oxides and graphite were 18% off, which passes (rev-vdW-DF2 was 29% off, and misses). The 20 prefactors of desorption were 1.5 decades off, mostly too high, which only just passes, but is no better than guessing one value for all. The 16 free-energy barriers to a first reaction on metals were 26% off, mostly too low, which misses (rev-vdW-DF2 was 26% off, mostly too low, and misses). The 14 free-energy barriers to a layer's decomposition on metals were 51% off, mostly too high, which misses, and is no better than guessing one value for all (rev-vdW-DF2 was 50% off, and misses). The worst was four times too high, in a perfect layer that left its fragments no free site, and 3 more layers gave no value. The 10 chances that a precursor reacts at a collision were 4.2 decades off, too high in 8, which misses, and is no better than guessing one value for all (rev-vdW-DF2 was 4.0 decades off, too high in 8, and misses). About half of those references are our estimates from the dose that saturates a face, whereas the calculation is for its best site. The 12 chances that H₂ or CH₄ reacts at a collision with a metal were 1.6 decades off, too high in 12, which passes (rev-vdW-DF2 was 1.0 decades off, too high in 10, and passes). The 43 full layers' densities were 27% off, which misses. On metals the outcome was right for 42 of 43 molecules that react on heating, and 18 of 27 that leave whole, which misses. Another 5 of its slowest cases hadn't ended. No rate was checked for a precursor of Mo, Ru or Hf, on a native oxide, or for any precursor on a layer. The SiO₂ slab isn't in its lowest form. The values here count from the slab as it was prepared, unless they say otherwise.", "definitions": "Energies are electronic ones, in eV, with no zero-point term. A binding energy, a top and a reaction energy count from the surface and the molecule apart, and are negative where they lie lower. A reaction's top is its highest saddle, or what stands in for one, and its products may lie higher still. Its barrier is that top above the whole molecule's bound state, as it's given. No barrier was searched between that state and the gas or a path's start, so the desorption barrier is taken as the binding's size. A reaction's values are those of the site where its path was followed, and its product may lie lower at another. A table of the fastest reaction's rates takes each method's own fastest at each temperature. A star marks what is bound to the surface, and ·H a molecule or ligand that has taken up a hydrogen.", "rates": {"about": "Rates are by transition-state theory, from each named method's energies on r²SCAN+rVV10's structures, with a value for each temperature. The spread is the range of the methods' logarithms. rev-vdW-DF2 and optB88-vdW are close kin, so their agreement shows little. Gases are ideal, with their translation, rigid rotation, symmetry number and spin. Calculated vibrations are r²SCAN+rVV10's harmonic ones, of the whole molecule and of the surface's light atoms that it engages. A small imaginary one counts as real, and any under 50 cm⁻¹ is raised to that. Estimated vibrations come from a rule of ours, which turns a gas's rigid motions into soft vibrations and is fitted to calculated ones, so their prefactors are only typical ones. On 919 calculated states, most of them outside that fit, it misses the free energy's thermal part by 12% on average (about 13-fold in a rate at 280 °C), and by far more with bulky ligands, so it's shifted to match a like calculated state where there is one. Every site is taken to cover 0.2 nm², to match the calculated one, to ignore its neighbours and to trap each molecule that strikes it while it's empty. Desorption follows from that by detailed balance. “At once” marks a constant over kT/h, about 10¹³ s⁻¹, where this theory fails and no spread is given. A reaction's rate is how fast an unreacted site is converted for good, if that were its only reaction. A product can fall back until its by-product leaves, or until a further step uses it up, which is assumed to take a second. Only the time that a site spends unreacted is counted, so a rate can exceed that step's. An H atom that splits off an arriving molecule on a metal is assumed not to return. The rate includes the wait for a molecule, so it can't exceed the collisions, and methods that all reach that limit may still differ on the barrier. Tunnelling, other conformers and a weakly bound molecule's free gliding are left out, so the spread isn't the whole error. These are single steps on an ideal face, and not rates of growth.", "celsius": [150, 250, 350], "pressures_Pa": {"precursor": 10}}, "surfaces": {"Co(0001)": {"is": "bare Co(0001)", "work_function_eV": {"r²SCAN+rVV10": 5.1}}, "SiO₂": {"is": "amorphous SiO₂ with 4.1 OH per nm²", "note": "This is one patch of 1.5 nm² of one glass, whose sites differ from each other and from other patches'. It has strained small rings, and hollows about 5 Å deep.", "slab's_band_edges_from_the_vacuum_eV": {"r²SCAN+rVV10": {"highest_filled": -8.15, "lowest_empty": -1.93}, "HSE06-D3(BJ)": {"highest_filled": -9.09, "lowest_empty": -1.75}}}}, "precursor_on_the_clean_surfaces": {"Co(0001)": {"cell": "1.47 nm², 112 atoms before the gas, 3×3 k-points and 510 eV", "whole_molecule": {"shortest_distances_Å": {"its Hf to the face's Co": 2.75, "its C to the face's Co": 2.07}, "its_most_stretched_bond": "Hf–C, by 19%", "bader_charge_of_the_bound_molecule_e": -0.12, "binding_energy_eV": {"r²SCAN+rVV10": -1.55, "rev-vdW-DF2": -1.18}, "vibrations": "calculated", "desorption": {"log10_prefactor_per_second_at_250_C": 19.9, "log10_rate_constant_per_second": {"r²SCAN+rVV10": [1.1, 4.7, 7.1], "rev-vdW-DF2": [5.4, 8.2, 10.0], "optB88-vdW": [7.2, 9.6, 11.3], "spread": [6.1, 4.9, 4.2]}}}, "fastest_reaction_by_r²SCAN+rVV10_at_250_C": {"equation": "Hf(MeCp)₂Me₂ → C₁₄H₁₉Hf* + H*, by C–H scission", "doubts": ["Some of these results are doubtful; see the notes after them."], "sort": "scission of one of its C–H bonds", "lengths_at_its_top_Å": {"C–H, parting": 1.62}, "bader_charge_of_the_gas's_atoms_at_its_end_e": -0.86, "reaction_energy_eV": {"r²SCAN+rVV10": -1.96, "rev-vdW-DF2": -1.54, "optB88-vdW": -1.3, "spread": "0.66 eV (34%)"}, "vibrations": "calculated and estimated", "log10_prefactor_per_second_at_250_C": 13.5, "notes_on_the_results": {"doubts": ["Its reaction energy is that of a lower form of the product, to which no way was calculated."]}}, "other_reactions": [{"equation": "Hf(MeCp)₂Me₂ → Hf(MeCp)₂Me* + Me*", "doubts": ["Some of these results are doubtful; see the notes after them."], "r²SCAN+rVV10": {"reaction_energy_eV": -2.22}, "notes_on_the_results": {"doubts": ["Its saddle is very loose, or another motion's.", "Its reaction energy is that of a lower form of the product, to which no way was calculated."]}}, {"equation": "Hf(MeCp)₂Me₂ → Hf(MeCp)Me₂* + MeCp*", "doubts": ["Some of these results are doubtful; see the notes after them."], "r²SCAN+rVV10": {"reaction_energy_eV": -2.32}, "notes_on_the_results": {"doubts": ["Its top is a constrained structure, and no saddle.", "On its path the molecule comes near its periodic image, so the values include that contact."]}}]}}, "comparison": {"about": "These are calculated steps on ideal slabs, and no forecast of whether or where a film grows, even where the methods agree. A rule that we built on such steps called 22 of 50 published cases of selective deposition rightly (44%), where always saying “no selectivity” gets 25. What follows comes from the same states as the rates above. The precursor's uptake is how often an empty site gains it for at least a second. Where the bound molecule stays that long, every collision is assumed to count, less any that a calculated saddle before that state turns back. Otherwise it's the collisions times the chance of its likeliest reaction that leaves its central atom there. It has a range where a product can fall back or carry that atom off, or where the whole molecule, if it ignored its neighbours, would fill most sites but leaves within a second, as the further step that uses that state up takes a second or no time. Where r²SCAN+rVV10 has a by-product leave within that second, its calculated exit is the further step, and gives no range.", "log10_of_the_precursor's_uptake_on_Co(0001)_over_that_on_SiO₂": {"r²SCAN+rVV10": [0.7, 1.7, 2.4], "rev-vdW-DF2": [1.4, 2.3], "optB88-vdW": [0.0, -0.1, -0.4]}, "at_250_C": "By r²SCAN+rVV10, on Co(0001) the precursor is taken up by reacting (Hf(MeCp)₂Me₂ → C₁₄H₁₉Hf* + H*, by C–H scission), at about 10^4 s⁻¹. On Co(0001) part of that reaction's way has no calculated top, so the rate may be too high. On SiO₂ the precursor is taken up by reacting (O–H* + Hf(MeCp)₂Me₂ → O–Hf(MeCp)₂Me* + CH₄), at about 10^2 s⁻¹. Its calculated uptake is at least tenfold faster on Co(0001) by r²SCAN+rVV10 and rev-vdW-DF2, but within tenfold on the two by optB88-vdW. It's over 1 s⁻¹ on both by all 3 methods."}, "run_times": {"about": "Measured hours of all the calculations that this pair draws on, most of which other records share. A card is a GPU.", "programs": ["dft", "dft", "PET-MAD-S 1.6.0", "PET-OMat-S 1.0.0", "dft-python", "simple-dftd3 1.7"], "r²SCAN+rVV10": {"core_hours": 4939.89, "card_hours": 0.21}, "rev-vdW-DF2": {"core_hours": 177.7}, "optB88-vdW": {"core_hours": 146.14}, "HSE06-D3(BJ)": {"core_hours": 1.34, "card_hours": 0.05}, "ωB97M-V": {"core_hours": 5.69, "card_hours": 0.12}, "searches, and other runs": {"core_hours": 585.46, "card_hours": 0.08}}}